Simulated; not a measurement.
{"material": "IrGe on InAlAs₂(001)", "family": "semiconductors under one contact", "design": {"semiconductor": "InAlAs2", "face": "(001)", "contact": "IrGe"}, "name": "IrGe on InAlAs₂(001)", "semiconductor": "InAlAs2", "semiconductor_face": "(001)", "contact": "IrGe", "contact_structure": "MnP type", "contact_space_group": "Pnma", "spin": "none, so any magnetic order is left out", "terminating_element": null, "segregated_element": null, "method": "Periodic cells of alternating semiconductor and contact, each with two interfaces and its own orientation of the contact, which takes the strain. The learned potential PET-MAD chose each cell's endings and arrangement. Our DFT code then relaxed all but the semiconductor's middle in r²SCAN (PAW, 480 eV). A barrier joins r²SCAN's Fermi level to the bulk's HSE06 band edges through the electrostatic potential in that middle, with spin–orbit coupling in the valence edge. It and the interface energy are means of the cell's two interfaces. The interface energy is against the bulk semiconductor and the strained contact, whose strain energy is the learned potential's, at the chemical potentials given, which are in the middle of any range that is left free, and against the pure element for any added atoms. That with no reservoir has each cell at the potentials that favour it least, of those that the two crystals allow with the difference between the two mixed elements held as given. A relaxation has settled once its forces are under 0.12 eV/Å and the next step promises under 0.03 eV, or once they are under 0.35 eV/Å and two steps have gained under 0.03 eV.", "check_against_measurements": {"summary": "The calculated electron barriers were compared with 84 published values, for cleanly laid metals and a few silicides on 16 semiconductors, and their difference between two semiconductors under one contact was 0.42 eV off (root mean square), or 0.38 eV without two partly finished cases. Diamond, SiC, GaN and ZnO were then set aside, as their barriers had been 0.6 to 1.2 eV off in separate checks of changing the contact, and on the other eleven it was 0.30 eV off, against 0.58 eV for predicting none, with barriers that were 0.16 eV too low on average, and nearly 0.4 eV on ZnS, ZnTe and CdTe. The difference between two contacts on one III–V crystal was worse than predicting none, and so was that between two nitrides or other such compounds on Si or Ge. On Ge, counting a later comparison, six of the seven contacts that were calculated under 0.35 eV measure 0.49 to 0.60. The ordered alloys, InAs, GaSb, AlSb, AlP, BP, BAs, BeTe, CdSe, the polar faces of CdS, compound contacts on any of these but Si and Ge, hole barriers, interface energies and the effect of changing the face are unchecked.", "properties": {"electron barrier": {"bar": "missed, with an error in a change of 0.42 eV, against a bar of 0.40 and 1.50 for predicting no change, once two partly finished cases are counted", "least_change_taken_as_resolved": "0.45 eV"}}, "failed": {"a barrier's change between two contacts on one III–V crystal": "an error in a change of 0.22 eV, against a bar of 0.40 and 0.17 for predicting no change", "a barrier's change between two nitrides or other such compounds on Si or Ge": "an error in a change of 0.36 eV, against a bar of 0.40 and 0.26 for predicting no change"}}, "notes": ["arsenic's chemical potential is against its layers as r²SCAN relaxed them, which lie much further apart than in grey arsenic", "every interface is clean and at 0 K; the search lets the outer 3 to 4 Å of each crystal mix, which for a reactive metal can take up most or all of the contact, as that may be only 11 Å thick", "the search is short and can miss the lowest arrangement, and the barriers have no image lowering or band bending", "the k-mesh is shifted to leave out the zone's centre, so states at a band's very edge aren't sampled; a negative barrier means that the Fermi level lies in the band, and its size is rough", "VASP supplied the band edges' small steps from the k-mesh to the true extrema, and the spin–orbit shift", "the two mixed elements' chemical potentials differ as the energies of formation of InAs and AlAs do, or as nearly as the contact allows", "InAlAs₂ is an ordered crystal, which stands for the alloy with equal parts"], "caution": "Some of these results are doubtful; see the notes after them.", "electron_barrier_eV": 0.69, "hole_barrier_eV": 0.67, "hse06_band_gap_eV": 1.36, "interface_energy_J_per_m2": 0.95, "interface_energy_with_no_reservoir_J_per_m2": 1.04, "values_are": "means over the cells", "cells_without_a_result": 0, "barrier_standard_error_eV": 0.17, "barrier_standard_error_is": "from these cells' scatter", "chemical_potentials_against_the_elements_eV": {"In": -0.37, "Al": -0.85, "As": -0.37, "Ir": -0.33, "Ge": -0.33}, "cells": [{"contact_face": "(110)", "contact_strains_percent": [4.6, -0.7], "area_angstrom2": 86.3, "formula": "Al20As46Ge36In25Ir36", "electron_barrier_eV": 1.03, "hole_barrier_eV": 0.33, "interface_energy_J_per_m2": 0.99, "k_mesh": [4, 4, 1], "largest_force_eV_per_angstrom": 0.066, "relaxation_settled": true, "thickest_mixed_layer_angstrom": 0.0, "contact_atoms": 72, "contact_atoms_over_3.6_angstrom_from_the_semiconductors": 45, "structure_from_the_learned_potential": {"lattice_angstrom": [[4.156, 8.311, 0.0], [-8.311, 4.156, 0.0], [2.846, 0.67, 40.61]], "species": ["Ir", "Ir", "Ir", "Ir", "Ge", "Ge", "Ge", "Ge", "Ir", "Ir", "Ir", "Ir", "Ge", "Ge", "Ge", "Ir", "Ge", "Ir", "Ir", "Ir", "As", "As", "As", "As", "As", "In", "In", "In", "In", "In", "As", "As", "As", "As", "As", "Al", "Al", "Al", "Al", "Al", "As", "As", "As", "As", "As", "In", "In", "In", "In", "In", "As", "As", "As", "As", "As", "Al", "Al", "Al", "Al", "Al", "As", "As", "As", "As", "As", "In", "In", "In", "In", "In", "As", "As", "As", "As", "As", "Al", "Al", "Al", "Al", "Al", "As", "As", "As", "As", "As", "In", "In", "In", "In", "In", "As", "As", "As", "As", "As", "Al", "Al", "Al", "Al", "Al", "As", "As", "As", "As", "As", "In", "In", "In", "In", "In", "As", "Ge", "Ge", "Ge", "Ge", "Ir", "Ir", "Ir", "Ir", "Ge", "Ge", "Ge", "Ge", "Ir", "Ir", "Ir", "Ir", "Ge", "Ge", "Ge", "Ge", "Ir", "Ir", "Ir", "Ir", "Ge", "Ge", "Ge", "Ge", "Ir", "Ir", "Ir", "Ir", "Ge", "Ge", "Ge", "Ge", "Ir", "Ir", "Ir", "Ir", "Ge", "Ge", "Ge", "Ge", "Ir", "Ir", "Ir", "Ir", "Ge", "Ge", "Ge", "Ge"], "cartesian_positions_angstrom": [[-4.765, 9.856, -15.797], [-6.811, 5.72, -15.787], [-2.793, 3.565, -15.59], [-0.604, 7.826, -15.657], [-0.918, 5.238, -15.275], [-2.82, 11.525, -15.164], [-2.855, 8.473, -15.002], [-0.663, 2.419, -14.95], [1.182, 4.075, -14.555], [3.362, 8.224, -14.36], [-0.975, 10.296, -14.182], [-3.002, 5.993, -14.118], [-5.56, 6.081, -13.687], [0.718, 8.529, -13.582], [2.357, 6.097, -13.562], [-0.102, 6.26, -13.211], [-3.785, 3.8, -13.136], [-4.59, 8.315, -13.165], [-1.948, 2.057, -12.876], [-6.371, 4.015, -12.508], [-2.51, 9.558, -12.401], [-0.012, 3.942, -12.392], [-2.094, 7.019, -12.08], [3.62, 8.504, -11.976], [-6.068, 8.099, -11.25], [-6.215, 5.659, -10.284], [2.109, 6.485, -10.323], [-2.109, 2.676, -10.247], [-2.046, 10.849, -10.115], [-2.108, 5.551, -9.877], [-0.006, 2.043, -8.686], [-4.12, 2.114, -8.607], [0.075, 6.288, -8.607], [-4.156, 10.444, -8.609], [-4.251, 6.161, -8.523], [-4.159, 4.139, -7.159], [-4.17, 8.321, -7.302], [-0.048, 0.039, -7.251], [0.106, 4.133, -7.315], [-0.031, 8.334, -7.262], [-6.272, 4.151, -5.879], [-6.198, 8.313, -5.895], [2.042, 8.321, -5.896], [-2.006, 4.15, -5.926], [-2.104, 8.312, -5.92], [-2.078, 10.389, -4.298], [-6.233, 6.233, -4.298], [2.078, 6.233, -4.298], [-2.078, 2.078, -4.298], [-2.078, 6.233, -4.298], [-4.156, 2.078, -2.695], [-4.156, 6.233, -2.695], [-4.156, 10.389, -2.695], [0.0, 2.078, -2.695], [0.0, 6.233, -2.695], [-4.156, 4.156, -1.348], [-4.156, 8.311, -1.348], [0.0, 0.0, -1.348], [0.0, 4.156, -1.348], [0.0, 8.311, -1.348], [-6.233, 4.156, 0.0], [-6.233, 8.311, 0.0], [2.078, 8.311, 0.0], [-2.078, 4.156, 0.0], [-2.078, 8.311, 0.0], [-2.078, 10.389, 1.603], [-6.233, 6.233, 1.603], [2.078, 6.233, 1.603], [-2.078, 2.078, 1.603], [-2.078, 6.233, 1.603], [-4.156, 2.078, 3.206], [-4.156, 6.233, 3.206], [-4.156, 10.389, 3.206], [0.0, 2.078, 3.206], [0.0, 6.233, 3.206], [-4.156, 4.156, 4.554], [-4.156, 8.311, 4.554], [0.0, 0.0, 4.554], [0.0, 4.156, 4.554], [0.0, 8.311, 4.554], [-6.233, 4.139, 5.888], [-6.226, 8.311, 5.893], [2.082, 8.334, 5.915], [-2.082, 4.139, 5.902], [-2.087, 8.292, 5.902], [-6.226, 6.222, 7.482], [2.116, 6.24, 7.498], [-2.092, 10.372, 7.501], [-2.135, 6.209, 7.517], [-2.064, 2.094, 7.564], [-0.005, 6.194, 9.02], [-4.193, 2.162, 9.11], [0.068, 1.996, 9.128], [-4.136, 10.359, 9.154], [-4.211, 6.259, 9.168], [-0.016, 8.306, 10.292], [0.074, 4.12, 10.379], [-4.291, 4.218, 10.563], [-4.1, 12.402, 10.561], [-4.179, 8.312, 10.568], [-2.041, 4.054, 11.586], [2.01, 8.229, 11.65], [-1.979, 8.34, 11.744], [2.016, 4.291, 11.937], [-6.318, 4.178, 12.144], [-1.44, 6.117, 13.073], [-2.554, 2.028, 13.134], [-1.256, 10.237, 13.491], [1.851, 6.439, 13.604], [-6.62, 6.521, 13.729], [-3.988, 5.986, 14.07], [-1.048, 1.411, 15.217], [-3.006, 7.644, 15.402], [-1.117, 4.894, 15.586], [-3.344, 11.131, 15.75], [-1.619, 9.436, 16.094], [0.545, 3.108, 16.092], [2.602, 7.294, 16.028], [-3.582, 5.105, 16.337], [-3.802, 2.698, 16.568], [-5.87, 8.984, 16.593], [0.324, 8.05, 16.703], [-5.817, 6.027, 16.92], [-5.986, 3.586, 17.503], [0.298, 5.639, 17.522], [-1.811, 1.5, 17.52], [-3.918, 7.763, 17.617], [3.918, 7.912, 18.127], [-2.191, 5.845, 18.168], [-0.594, 3.457, 18.4], [-2.676, 9.748, 18.479], [-0.977, 7.843, 18.865], [-7.26, 5.704, 18.926], [-3.128, 3.641, 18.924], [-5.195, 9.882, 18.982], [0.904, 9.409, 19.512], [-5.381, 7.313, 19.559], [-5.337, 4.406, 19.884], [0.917, 6.537, 19.878], [-1.266, 10.172, 20.457], [0.765, 3.96, 20.403], [-3.385, 6.077, 20.409], [2.864, 8.163, 20.441], [-1.76, 4.13, 21.014], [-3.847, 10.34, 21.049], [-2.07, 7.972, 21.265], [0.049, 1.761, 21.348], [-0.413, 6.023, 21.904], [-6.652, 3.921, 21.963], [-2.489, 1.932, 21.891], [-4.634, 8.14, 21.904], [1.543, 7.669, 22.492], [-4.708, 5.579, 22.478], [-4.668, 2.686, 22.809], [1.445, 4.665, 22.82], [-0.678, 8.45, 23.275], [-6.914, 6.321, 23.435], [-2.748, 4.314, 23.409], [-4.899, 10.519, 23.433], [-1.178, 2.351, 23.987], [-3.157, 8.552, 23.835], [-1.436, 6.256, 24.317], [-7.76, 4.15, 24.303]]}, "structure_relaxed_in_r2scan": {"lattice_angstrom": [[4.156, 8.311, 0.0], [-8.311, 4.156, 0.0], [2.782, 0.768, 40.536]], "species": ["Ir", "Ir", "Ir", "Ir", "Ge", "Ge", "Ge", "Ge", "Ir", "Ir", "Ir", "Ir", "Ge", "Ge", "Ge", "Ir", "Ge", "Ir", "Ir", "Ir", "As", "As", "As", "As", "As", "In", "In", "In", "In", "In", "As", "As", "As", "As", "As", "Al", "Al", "Al", "Al", "Al", "As", "As", "As", "As", "As", "In", "In", "In", "In", "In", "As", "As", "As", "As", "As", "Al", "Al", "Al", "Al", "Al", "As", "As", "As", "As", "As", "In", "In", "In", "In", "In", "As", "As", "As", "As", "As", "Al", "Al", "Al", "Al", "Al", "As", "As", "As", "As", "As", "In", "In", "In", "In", "In", "As", "As", "As", "As", "As", "Al", "Al", "Al", "Al", "Al", "As", "As", "As", "As", "As", "In", "In", "In", "In", "In", "As", "Ge", "Ge", "Ge", "Ge", "Ir", "Ir", "Ir", "Ir", "Ge", "Ge", "Ge", "Ge", "Ir", "Ir", "Ir", "Ir", "Ge", "Ge", "Ge", "Ge", "Ir", "Ir", "Ir", "Ir", "Ge", "Ge", "Ge", "Ge", "Ir", "Ir", "Ir", "Ir", "Ge", "Ge", "Ge", "Ge", "Ir", "Ir", "Ir", "Ir", "Ge", "Ge", "Ge", "Ge", "Ir", "Ir", "Ir", "Ir", "Ge", "Ge", "Ge", "Ge"], "cartesian_positions_angstrom": [[-4.74, 9.84, -15.812], [-6.788, 5.696, -15.774], [-2.765, 3.53, -15.514], [-0.608, 7.773, -15.633], [-0.927, 5.227, -15.228], [-2.817, 11.511, -15.157], [-2.863, 8.466, -14.99], [-0.605, 2.43, -14.927], [1.215, 4.115, -14.573], [3.347, 8.246, -14.4], [-0.955, 10.271, -14.183], [-3.003, 5.996, -14.05], [-5.537, 6.085, -13.692], [0.743, 8.529, -13.537], [2.384, 6.13, -13.522], [-0.067, 6.263, -13.164], [-3.774, 3.798, -13.1], [-4.607, 8.334, -13.152], [-1.933, 2.095, -12.884], [-6.338, 4.014, -12.507], [-2.498, 9.544, -12.405], [0.021, 3.906, -12.407], [-2.055, 7.039, -12.023], [3.653, 8.508, -12.011], [-6.057, 8.055, -11.209], [-6.203, 5.637, -10.257], [1.976, 6.469, -10.422], [-2.084, 2.749, -10.243], [-2.055, 10.845, -10.086], [-2.131, 5.566, -9.818], [-0.003, 2.045, -8.679], [-4.106, 2.095, -8.623], [0.062, 6.293, -8.581], [-4.24, 10.441, -8.676], [-4.272, 6.163, -8.479], [-4.17, 4.119, -7.15], [-4.176, 8.341, -7.298], [-0.073, 0.021, -7.268], [0.108, 4.133, -7.302], [-0.03, 8.332, -7.244], [-6.295, 4.142, -5.887], [-6.198, 8.318, -5.887], [2.039, 8.322, -5.888], [-2.011, 4.148, -5.921], [-2.11, 8.318, -5.92], [-2.078, 10.389, -4.298], [-6.233, 6.233, -4.298], [2.078, 6.233, -4.298], [-2.078, 2.078, -4.298], [-2.078, 6.233, -4.298], [-4.156, 2.078, -2.695], [-4.156, 6.233, -2.695], [-4.156, 10.389, -2.695], [0.0, 2.078, -2.695], [0.0, 6.233, -2.695], [-4.156, 4.156, -1.348], [-4.156, 8.311, -1.348], [0.0, 0.0, -1.348], [0.0, 4.156, -1.348], [0.0, 8.311, -1.348], [-6.233, 4.156, 0.0], [-6.233, 8.311, 0.0], [2.078, 8.311, 0.0], [-2.078, 4.156, 0.0], [-2.078, 8.311, 0.0], [-2.078, 10.389, 1.603], [-6.233, 6.233, 1.603], [2.078, 6.233, 1.603], [-2.078, 2.078, 1.603], [-2.078, 6.233, 1.603], [-4.156, 2.078, 3.206], [-4.156, 6.233, 3.206], [-4.156, 10.389, 3.206], [0.0, 2.078, 3.206], [0.0, 6.233, 3.206], [-4.156, 4.156, 4.554], [-4.156, 8.311, 4.554], [0.0, 0.0, 4.554], [0.0, 4.156, 4.554], [0.0, 8.311, 4.554], [-6.232, 4.137, 5.894], [-6.227, 8.304, 5.898], [2.082, 8.331, 5.92], [-2.08, 4.145, 5.904], [-2.084, 8.295, 5.909], [-6.214, 6.214, 7.486], [2.116, 6.232, 7.493], [-2.077, 10.374, 7.506], [-2.121, 6.211, 7.515], [-2.051, 2.097, 7.552], [0.003, 6.182, 9.026], [-4.169, 2.161, 9.109], [0.071, 1.985, 9.127], [-4.137, 10.353, 9.146], [-4.194, 6.262, 9.166], [0.0, 8.302, 10.282], [0.096, 4.105, 10.384], [-4.264, 4.221, 10.559], [-4.09, 12.389, 10.551], [-4.174, 8.315, 10.563], [-2.018, 4.064, 11.605], [2.015, 8.232, 11.665], [-1.965, 8.333, 11.726], [2.025, 4.282, 11.957], [-6.296, 4.178, 12.133], [-1.428, 6.135, 13.096], [-2.504, 2.035, 13.174], [-1.333, 10.229, 13.501], [1.844, 6.444, 13.625], [-6.626, 6.505, 13.747], [-3.974, 5.973, 14.055], [-1.04, 1.355, 15.262], [-3.042, 7.684, 15.359], [-1.082, 4.891, 15.57], [-3.316, 11.131, 15.754], [-1.574, 9.433, 16.089], [0.55, 3.069, 16.145], [2.614, 7.213, 16.081], [-3.55, 5.051, 16.311], [-3.782, 2.668, 16.553], [-5.888, 8.917, 16.577], [0.366, 8.043, 16.748], [-5.787, 5.97, 16.932], [-5.967, 3.541, 17.562], [0.279, 5.622, 17.542], [-1.812, 1.464, 17.549], [-3.921, 7.694, 17.602], [3.945, 7.897, 18.146], [-2.195, 5.826, 18.149], [-0.629, 3.461, 18.411], [-2.697, 9.696, 18.443], [-1.013, 7.837, 18.872], [-7.291, 5.726, 18.919], [-3.147, 3.633, 18.921], [-5.216, 9.88, 18.953], [0.886, 9.395, 19.513], [-5.412, 7.342, 19.543], [-5.355, 4.44, 19.888], [0.905, 6.537, 19.872], [-1.279, 10.222, 20.411], [0.74, 3.981, 20.398], [-3.416, 6.101, 20.361], [2.861, 8.171, 20.452], [-1.793, 4.111, 20.996], [-3.845, 10.351, 21.007], [-2.09, 8.002, 21.225], [0.025, 1.796, 21.352], [-0.471, 6.039, 21.871], [-6.688, 3.942, 21.958], [-2.514, 1.926, 21.926], [-4.675, 8.182, 21.86], [1.496, 7.675, 22.459], [-4.711, 5.622, 22.44], [-4.682, 2.738, 22.754], [1.388, 4.697, 22.808], [-0.711, 8.484, 23.241], [-6.931, 6.36, 23.431], [-2.755, 4.355, 23.389], [-4.929, 10.543, 23.403], [-1.189, 2.406, 23.967], [-3.186, 8.599, 23.783], [-1.474, 6.312, 24.293], [-7.828, 4.202, 24.242]]}}, {"contact_face": "(001)", "contact_strains_percent": [4.0, 0.1], "area_angstrom2": 103.6, "formula": "Al29As48Ge39In24Ir40", "electron_barrier_eV": 0.48, "hole_barrier_eV": 0.88, "interface_energy_J_per_m2": 1.04, "rough_electron_barriers_at_the_semiconductors_upper_and_lower_faces_from_the_field_in_its_middle_eV": [0.7, 0.27], "k_mesh": [4, 2, 1], "largest_force_eV_per_angstrom": 0.087, "relaxation_settled": true, "thickest_mixed_layer_angstrom": 1.2, "contact_atoms": 79, "contact_atoms_over_3.6_angstrom_from_the_semiconductors": 39, "structure_from_the_learned_potential": {"lattice_angstrom": [[4.156, 8.311, 0.0], [-8.311, 8.311, 0.0], [-1.11, -4.421, 36.971]], "species": ["Ge", "Ge", "Ge", "Ge", "Ge", "Ge", "Ge", "Ge", "Ge", "Ge", "Ir", "Ir", "Ir", "Ir", "Ir", "Ir", "Ir", "Ir", "Ir", "Ir", "Ge", "Ge", "Ge", "Ge", "Ge", "Al", "Al", "Al", "Al", "Al", "As", "As", "As", "As", "As", "As", "In", "In", "In", "In", "In", "In", "As", "As", "As", "As", "As", "As", "Al", "Al", "Al", "Al", "Al", "Al", "As", "As", "As", "As", "As", "As", "In", "In", "In", "In", "In", "In", "As", "As", "As", "As", "As", "As", "Al", "Al", "Al", "Al", "Al", "Al", "As", "As", "As", "As", "As", "As", "In", "In", "In", "In", "In", "In", "As", "As", "As", "As", "As", "As", "Al", "Al", "Al", "Al", "Al", "Al", "As", "As", "As", "As", "As", "As", "In", "In", "In", "In", "In", "In", "As", "As", "As", "As", "As", "As", "Al", "Al", "Al", "Al", "Al", "Ge", "Ge", "Ge", "Ge", "Ir", "Ir", "Ir", "Ir", "Ir", "Ir", "Ir", "Ir", "Ir", "Al", "Ir", "Ge", "Ge", "Ge", "Ge", "Ge", "Ge", "Ge", "Ge", "Ge", "Ge", "Ir", "Ir", "Ir", "Ir", "Ir", "Ir", "Ir", "Ir", "Ir", "Ir", "Ge", "Ge", "Ge", "Ge", "Ge", "Ge", "Ge", "Ge", "Ge", "Ge", "Ir", "Ir", "Ir", "Ir", "Ir", "Ir", "Ir", "Ir", "Ir", "Ir"], "cartesian_positions_angstrom": [[-4.302, 14.502, -17.483], [-2.531, 2.834, -17.451], [-1.853, 9.646, -17.376], [0.644, 4.674, -17.33], [-5.1, 7.954, -17.2], [-4.602, 10.754, -16.265], [-1.962, 5.829, -16.238], [1.269, 7.691, -16.252], [-7.74, 9.08, -16.221], [-1.297, 12.442, -16.205], [-3.64, 13.086, -15.483], [-1.159, 8.135, -15.487], [1.241, 3.092, -15.457], [2.481, 9.886, -15.315], [-3.206, 3.897, -15.269], [3.406, 7.205, -15.191], [-4.301, 6.442, -15.178], [-2.499, 10.548, -15.007], [0.248, 5.763, -14.987], [-5.557, 8.972, -14.819], [0.089, 10.017, -14.624], [-6.648, 6.741, -14.593], [2.465, 4.997, -14.334], [-0.897, 3.696, -14.246], [-3.236, 8.353, -14.054], [3.324, 8.7, -13.271], [-3.351, 12.094, -13.256], [-6.434, 10.701, -13.262], [-0.3, 7.47, -13.206], [-3.902, 4.953, -13.169], [-6.811, 8.455, -12.22], [-1.88, 4.188, -11.916], [-5.461, 12.43, -11.84], [-2.219, 8.189, -11.792], [1.579, 8.234, -11.721], [-1.616, 12.619, -11.701], [1.921, 10.452, -10.272], [-1.971, 10.363, -10.278], [2.11, 6.206, -10.193], [-2.051, 6.164, -10.135], [-6.234, 10.283, -10.19], [-2.081, 14.705, -10.22], [-0.074, 2.09, -8.699], [-4.097, 10.382, -8.679], [-4.138, 14.586, -8.609], [0.039, 6.19, -8.577], [-4.164, 6.275, -8.588], [-0.02, 10.394, -8.539], [-0.049, 12.494, -7.233], [-4.11, 8.341, -7.24], [-4.163, 12.461, -7.286], [0.014, 0.049, -7.265], [-0.02, 4.121, -7.248], [0.042, 8.292, -7.236], [-2.117, 12.467, -5.905], [-6.213, 8.324, -5.926], [-6.237, 12.458, -5.929], [2.112, 8.314, -5.904], [-2.102, 4.154, -5.916], [-2.043, 8.31, -5.904], [-2.078, 10.389, -4.298], [-6.233, 6.233, -4.298], [-6.233, 10.389, -4.298], [2.078, 6.233, -4.298], [2.078, 10.389, -4.298], [-2.078, 6.233, -4.298], [0.0, 10.389, -2.695], [-4.156, 6.233, -2.695], [-4.156, 10.389, -2.695], [-4.156, 14.545, -2.695], [0.0, 2.078, -2.695], [0.0, 6.233, -2.695], [0.0, 12.467, -1.348], [-4.156, 8.311, -1.348], [-4.156, 12.467, -1.348], [0.0, 0.0, -1.348], [0.0, 4.156, -1.348], [0.0, 8.311, -1.348], [-2.078, 12.467, 0.0], [-6.233, 8.311, 0.0], [-6.233, 12.467, 0.0], [2.078, 8.311, 0.0], [-2.078, 4.156, 0.0], [-2.078, 8.311, 0.0], [-2.078, 10.389, 1.603], [-6.233, 6.233, 1.603], [-6.233, 10.389, 1.603], [2.078, 6.233, 1.603], [2.078, 10.389, 1.603], [-2.078, 6.233, 1.603], [0.0, 10.389, 3.206], [-4.156, 6.233, 3.206], [-4.156, 10.389, 3.206], [-4.156, 14.545, 3.206], [0.0, 2.078, 3.206], [0.0, 6.233, 3.206], [0.0, 12.467, 4.554], [-4.156, 8.311, 4.554], [-4.156, 12.467, 4.554], [0.0, 0.0, 4.554], [0.0, 4.156, 4.554], [0.0, 8.311, 4.554], [-2.085, 12.469, 5.937], [-6.197, 8.341, 5.904], [-6.228, 12.408, 5.835], [2.079, 8.254, 5.912], [-2.095, 4.104, 5.945], [-2.107, 8.367, 5.923], [2.312, 6.11, 7.448], [-6.009, 6.275, 7.501], [1.884, 10.29, 7.558], [-2.03, 6.26, 7.451], [-6.281, 10.412, 7.535], [-2.383, 10.419, 7.602], [0.174, 6.053, 8.907], [-3.936, 14.885, 9.022], [-0.314, 10.226, 9.14], [-0.099, 1.917, 9.09], [-4.395, 11.042, 9.256], [-3.952, 6.072, 9.218], [-0.172, 4.049, 10.229], [-0.108, 12.247, 10.478], [3.866, 8.305, 10.784], [-5.255, 9.651, 11.012], [0.712, 6.687, 11.159], [-3.319, 14.027, 11.21], [-0.854, 9.345, 11.509], [-4.064, 7.213, 11.462], [-1.932, 2.72, 11.477], [-4.285, 11.917, 12.112], [0.776, 2.07, 12.16], [-6.474, 7.816, 12.284], [1.652, 8.77, 12.251], [-1.63, 7.066, 12.299], [-5.318, 5.23, 12.342], [2.994, 6.399, 12.483], [-3.175, 9.35, 12.541], [-0.647, 4.507, 12.609], [1.73, 4.38, 12.433], [0.229, 11.186, 12.828], [-3.002, 5.244, 13.436], [-2.221, 11.548, 13.412], [-0.361, 0.321, 13.55], [-5.468, 10.162, 13.573], [0.426, 7.036, 13.674], [-2.281, 8.024, 14.55], [-4.677, 13.0, 14.428], [-5.678, 6.553, 14.472], [0.19, 3.09, 14.549], [1.045, 9.716, 14.634], [-2.18, 3.739, 15.292], [-4.662, 8.689, 15.357], [1.233, 5.36, 15.207], [-1.397, 10.295, 15.345], [-3.878, 15.304, 15.275], [-3.499, 6.188, 15.72], [-5.906, 11.188, 15.799], [-0.091, 7.858, 15.906], [-2.52, 12.866, 15.624], [-0.911, 1.222, 15.793], [-1.036, 5.577, 16.511], [-3.508, 10.577, 16.604], [2.317, 7.194, 16.6], [-0.194, 12.162, 16.558], [-6.837, 8.838, 16.587], [-1.73, 2.73, 17.594], [-4.2, 7.68, 17.659], [1.667, 4.413, 17.618], [-0.888, 9.407, 17.681], [-3.325, 14.297, 17.525], [0.706, 2.077, 18.434], [-1.74, 7.065, 18.453], [-4.224, 12.042, 18.47], [1.537, 8.715, 18.434], [-5.141, 5.367, 18.399], [-0.556, 4.565, 18.79], [-3.031, 9.538, 18.934], [2.89, 6.229, 18.863], [0.298, 11.222, 18.894], [-6.438, 7.829, 18.881]]}, "structure_relaxed_in_r2scan": {"lattice_angstrom": [[4.156, 8.311, 0.0], [-8.311, 8.311, 0.0], [-1.113, -4.444, 36.896]], "species": ["Ge", "Ge", "Ge", "Ge", "Ge", "Ge", "Ge", "Ge", "Ge", "Ge", "Ir", "Ir", "Ir", "Ir", "Ir", "Ir", "Ir", "Ir", "Ir", "Ir", "Ge", "Ge", "Ge", "Ge", "Ge", "Al", "Al", "Al", "Al", "Al", "As", "As", "As", "As", "As", "As", "In", "In", "In", "In", "In", "In", "As", "As", "As", "As", "As", "As", "Al", "Al", "Al", "Al", "Al", "Al", "As", "As", "As", "As", "As", "As", "In", "In", "In", "In", "In", "In", "As", "As", "As", "As", "As", "As", "Al", "Al", "Al", "Al", "Al", "Al", "As", "As", "As", "As", "As", "As", "In", "In", "In", "In", "In", "In", "As", "As", "As", "As", "As", "As", "Al", "Al", "Al", "Al", "Al", "Al", "As", "As", "As", "As", "As", "As", "In", "In", "In", "In", "In", "In", "As", "As", "As", "As", "As", "As", "Al", "Al", "Al", "Al", "Al", "Ge", "Ge", "Ge", "Ge", "Ir", "Ir", "Ir", "Ir", "Ir", "Ir", "Ir", "Ir", "Ir", "Al", "Ir", "Ge", "Ge", "Ge", "Ge", "Ge", "Ge", "Ge", "Ge", "Ge", "Ge", "Ir", "Ir", "Ir", "Ir", "Ir", "Ir", "Ir", "Ir", "Ir", "Ir", "Ge", "Ge", "Ge", "Ge", "Ge", "Ge", "Ge", "Ge", "Ge", "Ge", "Ir", "Ir", "Ir", "Ir", "Ir", "Ir", "Ir", "Ir", "Ir", "Ir"], "cartesian_positions_angstrom": [[-4.288, 14.566, -17.477], [-2.53, 2.884, -17.456], [-1.872, 9.67, -17.381], [0.637, 4.678, -17.323], [-5.108, 7.954, -17.189], [-4.662, 10.747, -16.253], [-1.948, 5.827, -16.215], [1.27, 7.768, -16.212], [-7.71, 9.06, -16.222], [-1.342, 12.372, -16.167], [-3.668, 13.119, -15.474], [-1.144, 8.208, -15.473], [1.191, 3.104, -15.432], [2.551, 9.924, -15.313], [-3.226, 3.899, -15.274], [3.391, 7.212, -15.19], [-4.351, 6.412, -15.209], [-2.614, 10.537, -15.003], [0.237, 5.82, -14.968], [-5.563, 8.974, -14.766], [0.193, 10.008, -14.596], [-6.653, 6.726, -14.564], [2.448, 4.998, -14.377], [-0.924, 3.756, -14.228], [-3.241, 8.295, -14.094], [3.366, 8.706, -13.289], [-3.38, 12.106, -13.26], [-6.419, 10.729, -13.256], [-0.282, 7.545, -13.197], [-3.944, 4.907, -13.194], [-6.763, 8.472, -12.213], [-1.919, 4.158, -11.888], [-5.464, 12.415, -11.798], [-2.233, 8.198, -11.789], [1.621, 8.229, -11.721], [-1.64, 12.604, -11.689], [1.937, 10.413, -10.258], [-1.983, 10.365, -10.278], [2.12, 6.196, -10.197], [-2.04, 6.169, -10.155], [-6.212, 10.305, -10.179], [-2.103, 14.722, -10.248], [-0.061, 2.075, -8.68], [-4.087, 10.365, -8.644], [-4.133, 14.575, -8.595], [0.043, 6.183, -8.577], [-4.168, 6.263, -8.61], [-0.023, 10.385, -8.539], [-0.05, 12.49, -7.246], [-4.102, 8.317, -7.241], [-4.16, 12.451, -7.277], [0.02, 0.034, -7.256], [-0.022, 4.117, -7.249], [0.044, 8.285, -7.24], [-2.11, 12.466, -5.897], [-6.205, 8.319, -5.916], [-6.24, 12.459, -5.921], [2.112, 8.313, -5.897], [-2.107, 4.155, -5.912], [-2.036, 8.306, -5.896], [-2.078, 10.389, -4.298], [-6.233, 6.233, -4.298], [-6.233, 10.389, -4.298], [2.078, 6.233, -4.298], [2.078, 10.389, -4.298], [-2.078, 6.233, -4.298], [0.0, 10.389, -2.695], [-4.156, 6.233, -2.695], [-4.156, 10.389, -2.695], [-4.156, 14.545, -2.695], [0.0, 2.078, -2.695], [0.0, 6.233, -2.695], [0.0, 12.467, -1.348], [-4.156, 8.311, -1.348], [-4.156, 12.467, -1.348], [0.0, 0.0, -1.348], [0.0, 4.156, -1.348], [0.0, 8.311, -1.348], [-2.078, 12.467, 0.0], [-6.233, 8.311, 0.0], [-6.233, 12.467, 0.0], [2.078, 8.311, 0.0], [-2.078, 4.156, 0.0], [-2.078, 8.311, 0.0], [-2.078, 10.389, 1.603], [-6.233, 6.233, 1.603], [-6.233, 10.389, 1.603], [2.078, 6.233, 1.603], [2.078, 10.389, 1.603], [-2.078, 6.233, 1.603], [0.0, 10.389, 3.206], [-4.156, 6.233, 3.206], [-4.156, 10.389, 3.206], [-4.156, 14.545, 3.206], [0.0, 2.078, 3.206], [0.0, 6.233, 3.206], [0.0, 12.467, 4.554], [-4.156, 8.311, 4.554], [-4.156, 12.467, 4.554], [0.0, 0.0, 4.554], [0.0, 4.156, 4.554], [0.0, 8.311, 4.554], [-2.079, 12.46, 5.935], [-6.197, 8.327, 5.888], [-6.232, 12.4, 5.825], [2.084, 8.249, 5.907], [-2.092, 4.098, 5.951], [-2.104, 8.372, 5.93], [2.336, 6.095, 7.446], [-5.976, 6.268, 7.501], [1.85, 10.278, 7.568], [-2.007, 6.254, 7.469], [-6.302, 10.388, 7.523], [-2.423, 10.426, 7.63], [0.206, 6.045, 8.906], [-3.909, 14.912, 8.992], [-0.326, 10.231, 9.142], [-0.126, 1.905, 9.099], [-4.456, 11.115, 9.211], [-3.939, 6.094, 9.242], [-0.124, 4.038, 10.237], [-0.112, 12.251, 10.479], [3.925, 8.296, 10.779], [-5.195, 9.658, 10.996], [0.707, 6.685, 11.164], [-3.329, 14.037, 11.181], [-0.894, 9.382, 11.528], [-4.099, 7.264, 11.489], [-1.919, 2.73, 11.553], [-4.271, 11.942, 12.097], [0.786, 2.102, 12.052], [-6.481, 7.824, 12.345], [1.596, 8.773, 12.275], [-1.637, 7.071, 12.286], [-5.351, 5.237, 12.296], [3.002, 6.442, 12.458], [-3.182, 9.366, 12.578], [-0.628, 4.548, 12.591], [1.748, 4.4, 12.404], [0.2, 11.206, 12.814], [-3.014, 5.248, 13.4], [-2.256, 11.606, 13.437], [-0.378, 0.369, 13.505], [-5.49, 10.161, 13.517], [0.405, 7.036, 13.671], [-2.281, 8.043, 14.56], [-4.686, 13.062, 14.419], [-5.668, 6.465, 14.489], [0.18, 3.063, 14.536], [1.007, 9.727, 14.618], [-2.213, 3.742, 15.243], [-4.732, 8.684, 15.298], [1.153, 5.357, 15.211], [-1.405, 10.332, 15.312], [-3.847, 15.381, 15.225], [-3.488, 6.218, 15.704], [-5.893, 11.234, 15.73], [-0.096, 7.881, 15.886], [-2.576, 12.873, 15.668], [-0.966, 1.222, 15.762], [-1.07, 5.587, 16.459], [-3.519, 10.492, 16.573], [2.338, 7.161, 16.556], [-0.203, 12.155, 16.548], [-6.859, 8.882, 16.559], [-1.755, 2.751, 17.549], [-4.221, 7.685, 17.608], [1.68, 4.399, 17.581], [-0.91, 9.432, 17.649], [-3.355, 14.363, 17.494], [0.704, 2.077, 18.425], [-1.727, 7.046, 18.416], [-4.205, 12.033, 18.383], [1.557, 8.72, 18.37], [-5.172, 5.356, 18.355], [-0.546, 4.559, 18.727], [-3.046, 9.495, 18.919], [2.866, 6.2, 18.838], [0.308, 11.206, 18.894], [-6.421, 7.85, 18.856]]}}, {"contact_face": "(010)", "contact_strains_percent": [5.5, -6.5], "area_angstrom2": 69.1, "formula": "Al16As36Ge32In20Ir30", "electron_barrier_eV": 0.57, "hole_barrier_eV": 0.79, "interface_energy_J_per_m2": 0.8, "rough_electron_barriers_at_the_semiconductors_upper_and_lower_faces_from_the_field_in_its_middle_eV": [0.87, 0.26], "k_mesh": [4, 4, 1], "largest_force_eV_per_angstrom": 0.115, "relaxation_settled": true, "thickest_mixed_layer_angstrom": 0.0, "contact_atoms": 62, "contact_atoms_over_3.6_angstrom_from_the_semiconductors": 44, "structure_from_the_learned_potential": {"lattice_angstrom": [[8.311, 0.0, 0.0], [0.0, 8.311, 0.0], [-2.307, -4.172, 41.604]], "species": ["Ge", "Ge", "Ir", "Ir", "Ir", "Ir", "Ge", "Ge", "Ge", "Ge", "Ge", "Ge", "Ir", "Ir", "Ir", "Ir", "As", "As", "As", "As", "In", "In", "In", "In", "As", "As", "As", "As", "Al", "Al", "Al", "Al", "As", "As", "As", "As", "In", "In", "In", "In", "As", "As", "As", "As", "Al", "Al", "Al", "Al", "As", "As", "As", "As", "In", "In", "In", "In", "As", "As", "As", "As", "Al", "Al", "Al", "Al", "As", "As", "As", "As", "In", "In", "In", "In", "As", "As", "As", "As", "Al", "Al", "Al", "Al", "As", "As", "As", "As", "In", "In", "In", "In", "Ge", "Ge", "Ir", "Ir", "Ge", "Ge", "Ir", "Ir", "Ir", "Ir", "Ge", "Ge", "Ge", "Ge", "Ge", "Ge", "Ge", "Ge", "Ir", "Ir", "Ir", "Ir", "Ir", "Ir", "Ir", "Ir", "Ge", "Ge", "Ge", "Ge", "Ge", "Ge", "Ge", "Ge", "Ir", "Ir", "Ir", "Ir", "Ir", "Ir", "Ir", "Ir", "Ge", "Ge", "Ge", "Ge"], "cartesian_positions_angstrom": [[5.455, 0.155, -15.378], [1.3, 4.311, -15.378], [6.387, 2.579, -15.339], [2.231, 6.735, -15.339], [3.736, 4.064, -15.333], [7.892, 8.219, -15.333], [6.15, 5.028, -15.261], [1.994, 0.872, -15.261], [4.639, 2.479, -13.56], [0.484, 6.634, -13.56], [7.944, 1.599, -13.544], [3.788, 5.754, -13.544], [8.281, 4.05, -13.349], [4.125, 8.206, -13.349], [6.375, 6.272, -13.104], [2.219, 2.117, -13.104], [2.039, 4.429, -12.066], [6.195, 0.274, -12.066], [6.179, 3.922, -12.031], [2.024, 8.078, -12.031], [2.106, 2.073, -10.368], [6.261, 6.229, -10.368], [2.07, 6.246, -10.031], [6.226, 2.09, -10.031], [4.258, 6.248, -8.637], [0.102, 2.092, -8.637], [4.069, 2.082, -8.598], [8.224, 6.238, -8.598], [0.005, 0.017, -7.259], [0.005, 4.157, -7.252], [4.161, 8.313, -7.252], [4.16, 4.172, -7.259], [6.239, 0.012, -5.915], [6.236, 4.145, -5.915], [2.081, -0.011, -5.915], [2.084, 4.168, -5.915], [6.233, 6.233, -4.298], [6.233, 2.078, -4.298], [2.078, 6.233, -4.298], [2.078, 2.078, -4.298], [0.0, 6.233, -2.695], [0.0, 2.078, -2.695], [4.156, 6.233, -2.695], [4.156, 2.078, -2.695], [0.0, 0.0, -1.348], [0.0, 4.156, -1.348], [4.156, 8.311, -1.348], [4.156, 4.156, -1.348], [6.233, 0.0, 0.0], [6.233, 4.156, 0.0], [2.078, 0.0, 0.0], [2.078, 4.156, 0.0], [6.233, 6.233, 1.603], [6.233, 2.078, 1.603], [2.078, 6.233, 1.603], [2.078, 2.078, 1.603], [0.0, 6.233, 3.206], [0.0, 2.078, 3.206], [4.156, 6.233, 3.206], [4.156, 2.078, 3.206], [0.0, 0.0, 4.554], [0.0, 4.156, 4.554], [4.156, 8.311, 4.554], [4.156, 4.156, 4.554], [6.236, -0.006, 5.9], [6.231, 4.148, 5.904], [2.075, -0.007, 5.903], [2.08, 4.15, 5.901], [2.059, 2.073, 7.508], [6.244, 2.068, 7.511], [6.214, 6.229, 7.508], [2.088, 6.225, 7.511], [4.151, 2.048, 9.095], [8.307, 6.203, 9.095], [8.309, 2.083, 9.141], [4.154, 6.238, 9.141], [0.015, 8.27, 10.432], [4.171, 4.114, 10.434], [4.172, 0.017, 10.504], [0.016, 4.173, 10.505], [6.291, 0.01, 11.803], [2.135, 4.166, 11.804], [2.048, 8.272, 11.843], [6.204, 4.116, 11.844], [1.536, 2.081, 13.316], [5.692, 6.237, 13.316], [2.1, 6.212, 13.544], [6.255, 2.056, 13.544], [4.379, 0.704, 15.152], [0.223, 4.86, 15.152], [8.265, 2.415, 15.394], [4.109, 6.571, 15.394], [3.538, 4.31, 15.783], [7.693, 0.154, 15.783], [3.97, 2.291, 16.993], [8.125, 6.447, 16.993], [1.539, 4.09, 17.181], [5.694, 8.246, 17.181], [6.499, 2.416, 17.137], [2.344, 6.571, 17.137], [5.734, 5.766, 17.108], [1.579, 1.61, 17.108], [3.171, 4.254, 19.023], [7.326, 0.099, 19.023], [3.902, 0.775, 18.976], [8.058, 4.931, 18.976], [5.619, 4.068, 18.846], [1.464, 8.224, 18.846], [4.022, 6.622, 19.008], [8.178, 2.466, 19.008], [4.031, 2.411, 20.786], [8.187, 6.566, 20.786], [5.687, 8.217, 20.821], [1.531, 4.062, 20.821], [5.792, 5.716, 20.757], [1.637, 1.56, 20.757], [6.509, 2.316, 20.808], [2.353, 6.472, 20.808], [3.184, 4.213, 22.616], [7.34, 0.057, 22.616], [3.892, 0.773, 22.623], [8.047, 4.929, 22.623], [5.651, 4.109, 22.621], [1.496, 8.265, 22.621], [3.999, 6.603, 22.641], [8.154, 2.447, 22.641], [4.007, 2.412, 24.463], [8.162, 6.567, 24.463], [5.691, 8.272, 24.418], [1.536, 4.116, 24.418], [5.793, 5.761, 24.447], [1.637, 1.605, 24.447], [6.51, 2.332, 24.456], [2.354, 6.488, 24.456]]}, "structure_relaxed_in_r2scan": {"lattice_angstrom": [[8.311, 0.0, 0.0], [0.0, 8.311, 0.0], [-2.311, -4.163, 41.616]], "species": ["Ge", "Ge", "Ir", "Ir", "Ir", "Ir", "Ge", "Ge", "Ge", "Ge", "Ge", "Ge", "Ir", "Ir", "Ir", "Ir", "As", "As", "As", "As", "In", "In", "In", "In", "As", "As", "As", "As", "Al", "Al", "Al", "Al", "As", "As", "As", "As", "In", "In", "In", "In", "As", "As", "As", "As", "Al", "Al", "Al", "Al", "As", "As", "As", "As", "In", "In", "In", "In", "As", "As", "As", "As", "Al", "Al", "Al", "Al", "As", "As", "As", "As", "In", "In", "In", "In", "As", "As", "As", "As", "Al", "Al", "Al", "Al", "As", "As", "As", "As", "In", "In", "In", "In", "Ge", "Ge", "Ir", "Ir", "Ge", "Ge", "Ir", "Ir", "Ir", "Ir", "Ge", "Ge", "Ge", "Ge", "Ge", "Ge", "Ge", "Ge", "Ir", "Ir", "Ir", "Ir", "Ir", "Ir", "Ir", "Ir", "Ge", "Ge", "Ge", "Ge", "Ge", "Ge", "Ge", "Ge", "Ir", "Ir", "Ir", "Ir", "Ir", "Ir", "Ir", "Ir", "Ge", "Ge", "Ge", "Ge"], "cartesian_positions_angstrom": [[5.506, 0.12, -15.38], [1.35, 4.275, -15.38], [6.39, 2.535, -15.383], [2.235, 6.691, -15.383], [3.804, 4.08, -15.401], [7.959, 8.236, -15.401], [6.234, 5.006, -15.295], [2.078, 0.85, -15.295], [4.636, 2.481, -13.609], [0.48, 6.637, -13.609], [7.951, 1.601, -13.6], [3.795, 5.757, -13.6], [8.284, 4.035, -13.353], [4.129, 8.19, -13.353], [6.391, 6.261, -13.112], [2.236, 2.106, -13.112], [2.056, 4.41, -12.087], [6.212, 0.255, -12.087], [6.163, 3.924, -12.049], [2.008, 8.08, -12.049], [2.096, 2.083, -10.375], [6.251, 6.238, -10.375], [2.054, 6.228, -10.07], [6.209, 2.072, -10.07], [4.233, 6.242, -8.646], [0.078, 2.087, -8.646], [4.066, 2.072, -8.604], [8.222, 6.228, -8.604], [-0.002, 0.01, -7.268], [-0.006, 4.149, -7.256], [4.15, 8.305, -7.256], [4.154, 4.165, -7.268], [6.233, 0.012, -5.911], [6.227, 4.146, -5.908], [2.072, -0.01, -5.908], [2.077, 4.167, -5.911], [6.233, 6.233, -4.298], [6.233, 2.078, -4.298], [2.078, 6.233, -4.298], [2.078, 2.078, -4.298], [0.0, 6.233, -2.695], [0.0, 2.078, -2.695], [4.156, 6.233, -2.695], [4.156, 2.078, -2.695], [0.0, 0.0, -1.348], [0.0, 4.156, -1.348], [4.156, 8.311, -1.348], [4.156, 4.156, -1.348], [6.233, 0.0, 0.0], [6.233, 4.156, 0.0], [2.078, 0.0, 0.0], [2.078, 4.156, 0.0], [6.233, 6.233, 1.603], [6.233, 2.078, 1.603], [2.078, 6.233, 1.603], [2.078, 2.078, 1.603], [0.0, 6.233, 3.206], [0.0, 2.078, 3.206], [4.156, 6.233, 3.206], [4.156, 2.078, 3.206], [0.0, 0.0, 4.554], [0.0, 4.156, 4.554], [4.156, 8.311, 4.554], [4.156, 4.156, 4.554], [6.234, 0.002, 5.9], [6.23, 4.15, 5.902], [2.074, -0.005, 5.902], [2.078, 4.158, 5.9], [2.057, 2.078, 7.503], [6.232, 2.075, 7.514], [6.212, 6.234, 7.503], [2.076, 6.23, 7.514], [4.137, 2.058, 9.091], [8.293, 6.214, 9.091], [8.305, 2.089, 9.117], [4.149, 6.244, 9.117], [-0.006, 8.29, 10.432], [4.149, 4.134, 10.432], [4.15, 0.015, 10.494], [-0.005, 4.17, 10.495], [6.262, 0.044, 11.805], [2.106, 4.199, 11.805], [2.032, 8.28, 11.84], [6.188, 4.125, 11.84], [1.574, 2.1, 13.342], [5.73, 6.255, 13.342], [2.122, 6.245, 13.568], [6.278, 2.089, 13.568], [4.33, 0.682, 15.213], [0.175, 4.838, 15.213], [8.272, 2.407, 15.398], [4.116, 6.563, 15.398], [3.538, 4.311, 15.841], [7.694, 0.155, 15.841], [3.985, 2.274, 17.026], [8.141, 6.429, 17.026], [1.555, 4.083, 17.251], [5.71, 8.239, 17.251], [6.52, 2.404, 17.177], [2.364, 6.56, 17.177], [5.756, 5.768, 17.117], [1.6, 1.612, 17.117], [3.236, 4.199, 19.054], [7.392, 0.043, 19.054], [3.967, 0.741, 19.038], [8.123, 4.896, 19.038], [5.694, 4.098, 18.866], [1.538, 8.254, 18.866], [4.032, 6.586, 19.047], [8.188, 2.43, 19.047], [4.089, 2.403, 20.791], [8.245, 6.559, 20.791], [5.744, 8.209, 20.829], [1.588, 4.053, 20.829], [5.813, 5.732, 20.803], [1.657, 1.576, 20.803], [6.547, 2.323, 20.86], [2.391, 6.478, 20.86], [3.184, 4.226, 22.657], [7.34, 0.07, 22.657], [3.913, 0.777, 22.628], [8.068, 4.932, 22.628], [5.655, 4.132, 22.666], [1.5, 8.287, 22.666], [4.02, 6.629, 22.697], [8.176, 2.473, 22.697], [3.984, 2.444, 24.465], [8.14, 6.6, 24.465], [5.681, 8.324, 24.492], [1.525, 4.168, 24.492], [5.805, 5.811, 24.442], [1.649, 1.656, 24.442], [6.493, 2.358, 24.44], [2.337, 6.513, 24.44]]}}], "notes_on_the_results": {"notes": ["the search could add or remove atoms at the chemical potentials given, as if from a reservoir, and the interface energy includes what that gained; had the two crystals been their only source, with pure elements left over or the alloy's proportions shifted, the same cells would give 1.04 J/m², or less if those elements reacted in turn", "along (001) this ordered alloy is a stack of pure planes, and the search tried only three of each face's four endings, so which parent compound's layer meets the contact, and a surplus of up to a plane, may come from that limit or from only a slight preference"]}, "run_times": ["structure search with the learned potential PET-MAD, 6 runs (134 to 216 atoms): 571 to 1,517 s each on 16 vCPUs (AMD EPYC).", "r²SCAN relaxation in our DFT code, 3 runs (134 to 180 atoms): 411 to 431 s each on 16 vCPUs (AMD EPYC).", "r²SCAN single point in our DFT code (163 atoms): 423 s on 60 vCPUs (AMD EPYC).", "r²SCAN single point in our DFT code (180 atoms): 173 s on 60 vCPUs (Intel Xeon).", "r²SCAN single point in our DFT code (134 atoms): 310 s on 16 vCPUs (AMD EPYC)."]}